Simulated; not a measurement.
{"formula": "TmAl", "space_group": "Pbcm", "property": "plasma frequency and Fermi velocity", "method": {"name": "r²SCAN", "program": "Our DFT code and BoltzTraP2 26.3.1", "known_error": "In our tests on 28 metals, its plasma frequencies missed the measured ones by 13% in the median and were mostly too high, most of all in the magnets Fe and FeSn, at 1.7 and 2.6 times the measured."}, "notes": ["BoltzTraP2 interpolated the bands from 4777 irreducible k-points. The sums over the Fermi surface are at 300 K, without spin–orbit coupling. The plasma frequency is Drude's, unscreened. All electrons are taken to have one mean free path λ, which isn't calculated. Correlations that make electrons heavier are left out.", "The remaining notes are on the crystal's structure and ground state.", "Tm is calculated as trivalent, with its 4f electrons held in the core, so their moment and levels are left out. Its PAW file is pslibrary's, regenerated with an added f projector that was set by agreement with VASP."], "caution": "The crystal's structure or ground state is in some doubt; see the notes after the results.", "structure": {"cell": {"a": 5.755, "b": 11.231, "c": 5.533}, "sites": [["Tm", "4d", 0.1011, 0.168, 0.25], ["Tm", "4d", 0.339, 0.4836, 0.25], ["Al", "4c", 0.5678, 0.25, 0], ["Al", "4d", 0.1596, 0.9025, 0.25]], "relaxed_in": "r²SCAN", "starting_structure": "a calculated one from the Materials Project"}, "values": {"plasma_frequency_eV": 2.46, "rms_fermi_velocity_1e5_m_per_s": 2.88, "resistivity_times_mean_free_path_1e-16_ohm_m2": 25.8, "lowest_plasma_frequency_eV": 1.88, "highest_plasma_frequency_eV": 3.1, "resistivity_times_mean_free_path_along_best_axis_1e-16_ohm_m2": 17.0, "resistivity_times_mean_free_path_along_worst_axis_1e-16_ohm_m2": 39.9}, "ground_state": {"method": "r²SCAN", "program": "our DFT code", "energy_above_hull_meV_per_atom": 0, "magnetic_order_without_4f_moments": "none"}, "notes_on_the_results": {"notes": ["The plasma frequency is 3.10 eV along c, 2.22 along b and 1.88 along a, with a root mean square of 2.46. On their own k-mesh, these sums have 0.62 states per eV and atom at the Fermi level.", "The resistivity times λ is 17.0 × 10⁻¹⁶ Ω m² along c, 30.7 along b and 39.9 along a, with a harmonic mean of 25.8.", "The remaining notes are on the crystal's structure and ground state.", "Learned potentials relaxed some other structures of this formula and put them higher, and DFT didn't calculate them, so one may still be lower."]}, "run_times": {"this_property": ["Our DFT code, r²SCAN single point with band energies, 14 runs (16 atoms, 144 k-points): from 11 s (bands at 50 k-points) to 70 s (bands at 1,592 k-points) on 16 vCPUs (AMD EPYC), summing to 7.8 min.", "BoltzTraP2, band interpolation and Boltzmann transport, 5 runs (16 atoms, 8 bands): from 3 s (50 irreducible k-points) to 16 s (1,800 irreducible k-points) on 4 vCPUs (AMD EPYC), summing to 30 s.", "BoltzTraP2, band interpolation and Boltzmann transport (16 atoms, 8 bands, 4,777 irreducible k-points): 1.7 min on 32 vCPUs (AMD EPYC).", "Together these used 3.0 vCPU-hours."]}}